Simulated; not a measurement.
{"formula": "Rb3Sm(BO3)2", "space_group": "P-3m1", "property": "band gap", "method": {"name": "HSE06, without phonons or spin–orbit coupling", "program": "our DFT code", "known_error": "In our tests on crystals other than halides to which it gave 4 to 6 eV, HSE06 missed 14 measured band gaps by 0.4 eV on average, nearly always too narrow, and 28 edges of absorption by as much, either way."}, "notes": ["Real 4f levels can lie within the gap, and absorb light below it.", "The remaining notes are on the crystal's structure and ground state.", "Sm is calculated as trivalent, with its 4f electrons held in the core, so their moment and levels are left out. Its PAW file is pslibrary's, regenerated with an added f projector that was set by agreement with VASP.", "Sm's empty 4f level may really lie below the conduction band, and narrow the gap."], "structure": {"cell": {"a": 5.679, "c": 7.118}, "sites": [["Rb", "1a", 0, 0, 0], ["Rb", "2d", "1/3", "2/3", 0.2479], ["Sm", "1b", 0, 0, 0.5], ["B", "2d", "1/3", "2/3", 0.6947], ["O", "6i", 0.1923, 0.8077, 0.6943]], "relaxed_in": "r²SCAN", "starting_structure": "a calculated one from the Alexandria database"}, "values": {"band_gap_eV": 4.37, "gap_type": "direct", "valence_top_at": "Γ", "conduction_bottom_at": "Γ", "least_direct_gap_eV": 4.37}, "ground_state": {"method": "r²SCAN", "program": "our DFT code", "energy_above_hull_meV_per_atom": 0, "band_gap_eV": 3.32, "magnetic_order_without_4f_moments": "none"}, "run_times": {"this_property": ["Our DFT code, HSE06 single point with band energies (12 atoms, 36 k-points, bands at 2 k-points): 31 s on 16 vCPUs (Intel Xeon)."]}}